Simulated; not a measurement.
{"formula": "SrAg5", "space_group": "P6/mmm", "property": "surface energy and work function", "of": {"face": "(1 0 -1 0)", "terminations": ["Ag, with 2 Ag at 0.82 Å beneath it as cut", "SrAg, with Ag at 1.65 Å beneath it as cut"]}, "method": {"name": "r²SCAN on a slab", "program": "dft", "known_error": "In our r²SCAN tests, work functions were 0.2 eV too low on average and up to 0.7 (37 faces of 16 crystals), and five elements' mean surface energies within 21% of measurement; compounds' are untested."}, "notes": ["The surface stress is rough: in our test on one face of a metal, it went from 0.8 to 1.9 N/m with the mesh and the thickness.", "The cut breaks 26.7 Sr–Ag (3.29 to 3.67 Å) and 19.0 Ag–Ag (2.83 to 3.29 Å) bonds per nm², for the two new faces together.", "The slab's two sides differ, so its energy and stress are their means, and any pair of numbers is in the order of the terminations.", "The slab is bare and stoichiometric. A learned potential (PET-OMat) chose its cut and starting positions, from which r²SCAN relaxed it, with its middle held. A reconstruction may have been missed, and no other thickness was tried."], "structure": {"cell": {"a": 5.705, "c": 4.603}, "sites": [["Sr", "1a", 0, 0, 0], ["Ag", "2c", "1/3", "2/3", 0], ["Ag", "3g", 0.5, 0, 0.5]], "relaxed_in": "r²SCAN", "starting_structure": "a measured one from the Crystallography Open Database", "slab": {"atoms": 18, "thickness_A": 14.8, "surface_cell": {"a": 4.6, "b": 5.71, "gamma": 90.0}}}, "values": {"mean_surface_energy_J_per_m2": 0.81, "work_function_eV": [4.13, 3.01], "mean_tensile_surface_stress_averaged_over_directions_N_per_m": 0.8, "outer_atoms_move_out_from_slab_middle_A": [{"Ag": -0.19}, {"Sr": -0.04, "Ag": 0.0}]}, "ground_state": {"method": "r²SCAN", "program": "dft", "energy_above_hull_meV_per_atom": 0, "magnetic_order": "none"}, "notes_on_the_results": {"notes": ["Another cut of this face gives 0.87 J/m², as the mean of its two sides."]}, "run_times": {"this_property": ["The learned potential PET-OMat, first guess at the structure, which DFT may not use (6 atoms): 15 s on 4 vCPUs (AMD EPYC).", "The learned potential PET-OMat, screening and relaxations of candidate slabs, 3 runs (at most 112 atoms): from 33 s (1 face) to 2.9 min (12 faces) on 16 vCPUs, summing to 4.2 min.", "r²SCAN relaxation in a fixed cell, 6 runs (cell with vacuum): from 16 s (18 atoms, 49 k-points, 3 steps) to 3.3 min (60 atoms, 20 k-points, 4 steps) on 16 vCPUs (AMD EPYC), summing to 9.2 min.", "r²SCAN single point, 7 runs: from 30 s (18 atoms, 120 k-points, cell with vacuum) to 4.4 min (60 atoms, 40 k-points, cell with vacuum) on 16 vCPUs (AMD EPYC), summing to 14 min.", "r²SCAN single point, 4 runs: from 16 s (6 atoms, 1,500 k-points) to 59 s (6 atoms, 1,680 k-points) on 4 vCPUs (AMD EPYC), summing to 2.6 min.", "Together these used 7.5 vCPU-hours.", "These runs were for 6 cuts of its faces together."]}}